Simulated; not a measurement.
{"material": "amorphous SiO₂/largely crystalline HfO₂ with an oxide layer of 50% Ac and 50% Zr", "family": "dipole layers between amorphous silica and largely crystalline hafnia", "design": {"dopant": "Zr", "codopant": "Ac", "share": 50}, "added_cations_1e14_per_cm2": {"Ac": 3.63, "Zr": 3.63}, "method": "Learned potentials made this structure. NEP89 quenched the two films, and PET-MAD relaxed them, and then, with every mass set to 25 u, melted the middle of the stack at 5000 K, held it at 3200 K for 4.5 ps, cooled it to 1400 K in 9 ps and then to 100 K, and relaxed it. r²SCAN at 500 eV (PAW, Γ point, dipole correction) then relaxed it for up to 12 steps, towards 0.12 eV/Å. Atoms tagged 0 stayed where the potentials put them, and those tagged 2 moved as one body. The undoped stacks' and crystalline oxides' values were calculated beforehand in the DFT code, with the same PAW files. A threshold shift is the vacuum step of a blank, which is the same stack with a layer of HfO₂, less this stack's.", "check_against_measurements": "This method missed its check: for six elements, differences between mean shifts were 0.32 V off, where 0.25 was allowed and predicting no change gives 0.44. That supports a large change's direction, and not its size. The other quantities are unchecked. No measured shift was compared for Ac. No measured shift was compared for Zr.", "limits": "There is no silicon channel, gate metal or fixed charge, and the layer was put at the interface by hand. The potentials have no explicit long-range electrostatics. PET-MAD's energies favour large dipoles more than r²SCAN's do, so it probably exaggerates differences between layers. The slab's free faces can set its gap. The melt's height is fixed by an assumed volume for each oxide, which the added thickness mostly repeats.", "note": "This is one small glass. Its step scatters from glass to glass by 0.6 to 1.2 V, depending on the layer, so only the mean of many is a prediction. A state's shares are as the DFT code divides it among the atoms, and another division would give other shares.", "zero_of_the_shifts": "The blank only adds HfO₂ to HfO₂, which should shift nothing, yet its vacuum step lies 0.26 ± 0.05 V from that of the stack with no layer, for an unknown cause. So the zero of these shifts is unsure by about that much, and those from the blank were mostly more negative than the measured ones.", "threshold_shift_of_all_cells_V": {"mean": -0.488, "standard_error": 0.071, "cells": 126, "mean_from_the_stack_with_no_layer": -0.225}, "r2SCAN": {"vacuum_step_hafnia_less_silica_eV": -1.732, "slab_gap_eV": 4.164, "highest_filled_state_shares": {"O": 0.88, "Si": 0.0, "Hf": 0.04, "Zr": 0.0, "Ac": 0.07}, "lowest_empty_state_shares": {"O": 0.45, "Si": 0.0, "Hf": 0.5, "Zr": 0.01, "Ac": 0.04}, "threshold_shift_V": -0.195, "largest_force_left_eV_per_angstrom": 0.316, "dopants": {"Ac": {"effective_coordination_number": 5.48, "oxygen_bond_angstrom": 2.53, "share_of_its_oxygens_on_Si": 0.26, "share_of_its_oxygens_on_Hf": 0.65}, "Zr": {"effective_coordination_number": 5.26, "oxygen_bond_angstrom": 2.09, "share_of_its_oxygens_on_Si": 0.5, "share_of_its_oxygens_on_Hf": 0.55}}, "Si_O_Si_bridges": 42, "oxygens_on_one_Si": 13, "O_O_bonds": 0}, "structure_from_the_learned_potentials": {"cell_angstrom": [10.5, 10.5, 29.0], "elements": "O O O O Si O O Si Si Si O O Si O O O O Si Si O O O O O Si Si O Si O O O O O Si Si Si O Si Si Si Si O O O O O O Si O O O O O O O O O O Si Si Si O O Si O O Si O O O Si O O O O O Hf O O Hf O O O O Hf O O O O O O O Hf O Hf O Hf O O Hf O O Hf Hf Hf Hf O Hf Hf O O Hf O O Hf O O O O O O Hf Hf O Hf O O O O O Hf Hf Hf O O Hf O Hf O O Hf O O O Zr O Ac O O O O Ac Zr O O O Ac Ac O O O Zr O Zr O O", "tags": "1011010000011000100100010110010101111111100011011001010111101110100100012111122221221221111122111222111211122112121221212111211212122222122112221111111111111111111111", "positions_angstrom": [[1.931, 4.98, 13.612], [8.428, 9.501, 7.153], [1.318, 2.469, 9.267], [9.914, 2.054, 10.967], [6.46, 1.243, 5.677], [8.507, 7.252, 11.644], [7.334, 5.438, 5.394], [0.918, 10.482, 6.191], [5.293, 10.36, 7.922], [8.407, 6.592, 5.852], [3.147, 2.494, 5.76], [0.212, 6.159, 12.394], [7.163, 8.007, 11.039], [2.041, 4.934, 5.73], [6.105, 4.55, 7.644], [6.341, 0.931, 7.269], [5.285, 0.081, 9.508], [0.314, 2.493, 8.004], [7.405, 8.448, 7.849], [1.862, 9.804, 10.059], [0.814, 1.424, 6.914], [8.409, 8.034, 5.022], [5.873, 8.886, 7.46], [4.809, 5.206, 9.87], [0.693, 5.272, 6.598], [3.627, 9.46, 14.102], [5.513, 1.432, 11.747], [3.574, 0.929, 5.805], [9.287, 2.164, 8.397], [5.288, 2.719, 9.398], [3.861, 0.274, 7.281], [3.212, 9.795, 12.564], [2.281, 0.068, 5.293], [0.619, 9.454, 9.037], [1.757, 5.395, 11.963], [5.9, 2.33, 16.125], [5.895, 7.001, 11.351], [0.691, 6.456, 9.37], [9.089, 1.313, 9.764], [9.38, 5.859, 11.455], [1.874, 10.222, 11.67], [7.872, 6.982, 7.344], [10.147, 10.115, 5.242], [5.003, 0.852, 5.007], [5.182, 9.971, 14.415], [0.146, 7.967, 9.404], [0.218, 3.897, 7.263], [5.891, 1.439, 10.193], [1.895, 1.357, 11.64], [9.927, 5.966, 5.827], [1.153, 6.205, 7.826], [8.521, 4.661, 12.069], [7.592, 0.254, 5.016], [3.052, 2.58, 14.45], [3.555, 4.084, 7.771], [7.524, 1.293, 10.112], [3.554, 5.602, 12.157], [5.67, 4.509, 12.432], [0.999, 2.452, 10.869], [6.264, 4.364, 6.012], [5.027, 5.627, 11.399], [9.853, 10.404, 9.458], [9.879, 5.61, 9.926], [4.898, 4.13, 8.684], [7.043, 9.359, 11.897], [6.743, 2.852, 5.562], [3.355, 4.049, 6.145], [1.345, 3.885, 11.47], [0.94, 9.397, 7.395], [4.732, 4.597, 5.456], [8.635, 9.6, 5.544], [7.405, 8.339, 9.477], [4.546, 9.665, 22.178], [0.591, 1.161, 19.64], [0.628, 8.698, 18.677], [5.404, 9.777, 18.866], [1.777, 2.875, 19.8], [7.315, 0.918, 23.937], [2.017, 9.663, 21.972], [0.775, 2.665, 23.56], [7.315, 7.921, 23.949], [5.723, 2.872, 14.581], [7.315, 4.414, 23.944], [4.872, 4.419, 23.986], [4.474, 7.881, 18.819], [4.871, 7.913, 23.989], [4.55, 2.667, 22.173], [8.686, 7.851, 20.307], [8.115, 0.816, 20.177], [5.65, 7.797, 16.747], [0.772, 4.336, 19.051], [5.416, 5.652, 14.963], [6.02, 2.666, 23.566], [9.793, 9.664, 22.18], [7.363, 3.757, 13.404], [3.044, 2.67, 18.193], [7.461, 2.829, 19.823], [4.873, 0.918, 23.989], [7.266, 6.174, 21.988], [6.018, 9.665, 23.57], [7.05, 1.199, 16.299], [8.247, 4.654, 15.03], [3.995, 6.738, 15.994], [0.77, 6.166, 23.562], [4.285, 0.892, 18.586], [1.665, 10.016, 19.828], [7.925, 9.533, 17.836], [3.432, 7.915, 22.457], [6.014, 6.166, 23.57], [3.202, 0.878, 20.317], [6.161, 4.54, 19.878], [8.679, 7.917, 22.471], [5.597, 2.183, 19.25], [7.265, 9.667, 21.984], [7.131, 5.906, 16.154], [4.549, 6.167, 22.17], [10.127, 4.419, 23.991], [8.681, 4.54, 20.418], [2.068, 7.918, 23.936], [7.888, 1.925, 13.236], [9.795, 6.169, 22.176], [7.444, 6.084, 19.822], [7.357, 9.423, 19.752], [8.423, 2.967, 18.205], [3.435, 4.416, 22.454], [7.993, 6.018, 17.935], [7.897, 9.926, 14.461], [2.022, 2.668, 21.972], [6.148, 7.658, 19.919], [2.068, 4.412, 23.929], [4.612, 4.081, 18.702], [3.437, 0.916, 22.455], [8.683, 4.418, 22.469], [10.128, 0.917, 23.989], [9.798, 2.669, 22.177], [0.773, 9.663, 23.561], [3.028, 8.11, 20.187], [8.685, 0.917, 22.466], [2.068, 0.913, 23.925], [0.77, 2.459, 16.291], [1.331, 8.864, 16.724], [2.019, 6.172, 21.976], [10.126, 7.914, 23.993], [7.27, 2.671, 21.982], [6.607, 0.393, 13.097], [10.432, 9.958, 15.919], [0.554, 4.814, 15.509], [3.298, 4.231, 20.304], [3.504, 7.886, 14.463], [4.565, 1.414, 16.58], [4.514, 5.967, 18.133], [9.411, 1.132, 17.383], [6.906, 9.33, 16.059], [0.608, 9.62, 12.434], [5.844, 3.708, 17.013], [0.682, 7.224, 15.814], [0.626, 6.45, 19.848], [9.775, 8.495, 13.898], [1.857, 6.19, 10.468], [2.482, 10.462, 17.938], [7.915, 7.568, 15.475], [3.94, 4.323, 14.027], [3.024, 7.878, 17.36], [2.507, 1.581, 15.985], [2.57, 10.138, 15.208], [3.042, 4.983, 15.85]]}, "structure_after_r2SCAN": {"cell_angstrom": [10.5, 10.5, 29.0], "elements": "O O O O Si O O Si Si Si O O Si O O O O Si Si O O O O O Si Si O Si O O O O O Si Si Si O Si Si Si Si O O O O O O Si O O O O O O O O O O Si Si Si O O Si O O Si O O O Si O O O O O Hf O O Hf O O O O Hf O O O O O O O Hf O Hf O Hf O O Hf O O Hf Hf Hf Hf O Hf Hf O O Hf O O Hf O O O O O O Hf Hf O Hf O O O O O Hf Hf Hf O O Hf O Hf O O Hf O O O Zr O Ac O O O O Ac Zr O O O Ac Ac O O O Zr O Zr O O", "tags": "1011010000011000100100010110010101111111100011011001010111101110100100012111122221221221111122111222111211122112121221212111211212122222122112221111111111111111111111", "positions_angstrom": [[1.872, 5.198, 13.573], [8.428, 9.501, 7.153], [1.321, 2.497, 9.256], [9.942, 2.043, 10.973], [6.46, 1.243, 5.677], [8.378, 7.146, 11.531], [7.334, 5.438, 5.394], [0.918, 10.482, 6.191], [5.293, 10.36, 7.922], [8.407, 6.592, 5.852], [3.147, 2.494, 5.76], [0.038, 6.072, 12.291], [7.093, 8.032, 11.009], [2.041, 4.934, 5.73], [6.105, 4.55, 7.644], [6.341, 0.931, 7.269], [5.293, 0.1, 9.506], [0.314, 2.493, 8.004], [7.405, 8.448, 7.849], [1.912, 9.782, 9.915], [0.814, 1.424, 6.914], [8.409, 8.034, 5.022], [5.873, 8.886, 7.46], [4.804, 5.289, 9.78], [0.693, 5.272, 6.598], [3.736, 9.38, 13.798], [5.534, 1.474, 11.727], [3.574, 0.929, 5.805], [9.287, 2.164, 8.397], [5.298, 2.742, 9.407], [3.861, 0.274, 7.281], [3.362, 9.752, 12.262], [2.281, 0.068, 5.293], [0.597, 9.447, 9.008], [1.651, 5.438, 11.922], [5.528, 2.391, 15.867], [5.748, 7.144, 11.314], [0.614, 6.474, 9.329], [9.106, 1.322, 9.768], [9.257, 5.763, 11.312], [1.961, 10.196, 11.513], [7.872, 6.982, 7.344], [10.147, 10.115, 5.242], [5.003, 0.852, 5.007], [5.258, 9.965, 14.167], [0.06, 7.981, 9.378], [0.218, 3.897, 7.263], [5.907, 1.457, 10.175], [1.949, 1.33, 11.543], [9.927, 5.966, 5.827], [1.153, 6.205, 7.826], [8.36, 4.557, 11.818], [7.592, 0.254, 5.016], [2.807, 2.62, 14.062], [3.555, 4.084, 7.771], [7.541, 1.278, 10.134], [3.466, 5.601, 12.025], [5.595, 4.59, 12.297], [1.025, 2.452, 10.859], [6.264, 4.364, 6.012], [4.941, 5.717, 11.314], [9.858, 10.409, 9.466], [9.808, 5.58, 9.794], [4.898, 4.13, 8.684], [7.209, 9.356, 11.936], [6.743, 2.852, 5.562], [3.355, 4.049, 6.145], [1.361, 3.878, 11.483], [0.94, 9.397, 7.395], [4.732, 4.597, 5.456], [8.635, 9.6, 5.544], [7.377, 8.396, 9.469], [4.095, 9.972, 21.771], [0.304, 1.381, 19.053], [0.314, 8.88, 18.272], [5.183, 10.06, 18.354], [1.412, 3.135, 19.329], [6.864, 1.225, 23.53], [1.566, 9.97, 21.565], [0.324, 2.972, 23.153], [6.863, 8.228, 23.542], [5.536, 2.911, 14.317], [6.863, 4.721, 23.537], [4.42, 4.726, 23.579], [4.132, 8.245, 18.433], [4.42, 8.22, 23.582], [4.099, 2.974, 21.766], [8.239, 8.128, 19.947], [7.789, 1.111, 19.853], [5.478, 7.99, 16.461], [0.489, 4.594, 18.394], [5.44, 5.665, 14.77], [5.569, 2.973, 23.159], [9.342, 9.971, 21.774], [7.255, 3.888, 13.314], [2.746, 2.862, 17.863], [7.165, 3.08, 19.398], [4.422, 1.224, 23.582], [6.815, 6.481, 21.582], [5.567, 9.972, 23.163], [6.639, 1.241, 16.085], [8.237, 4.818, 14.838], [3.99, 6.776, 15.719], [0.318, 6.473, 23.155], [3.949, 1.149, 18.242], [1.331, 10.21, 19.426], [7.805, 9.72, 17.557], [2.98, 8.222, 22.05], [5.563, 6.473, 23.163], [2.807, 1.162, 19.939], [5.778, 4.68, 19.588], [8.228, 8.224, 22.064], [5.289, 2.384, 18.927], [6.813, 9.974, 21.578], [7.09, 6.089, 15.88], [4.098, 6.474, 21.763], [9.676, 4.726, 23.584], [8.282, 4.908, 20.011], [1.617, 8.226, 23.529], [7.906, 2.09, 13.252], [9.344, 6.476, 21.77], [6.796, 6.361, 19.451], [7.018, 9.738, 19.384], [8.166, 3.197, 17.803], [2.984, 4.724, 22.047], [7.794, 6.34, 17.724], [8.029, 10.201, 14.475], [1.57, 2.975, 21.565], [5.714, 8.048, 19.653], [1.617, 4.719, 23.522], [4.262, 4.304, 18.322], [2.985, 1.223, 22.048], [8.231, 4.724, 22.062], [9.677, 1.224, 23.582], [9.346, 2.976, 21.77], [0.322, 9.97, 23.154], [2.74, 8.48, 19.823], [8.234, 1.224, 22.059], [1.617, 1.22, 23.518], [0.568, 2.63, 15.902], [1.19, 8.972, 16.39], [1.567, 6.479, 21.569], [9.674, 8.221, 23.586], [6.819, 2.978, 21.576], [6.715, 0.514, 13.034], [10.842, 10.541, 15.576], [0.477, 4.97, 15.516], [2.898, 4.498, 19.888], [3.688, 7.789, 14.064], [4.131, 1.556, 16.201], [4.558, 6.26, 17.954], [9.136, 1.35, 16.826], [6.75, 9.485, 15.846], [0.727, 9.575, 12.298], [5.535, 3.756, 16.752], [0.288, 7.495, 15.476], [-0.208, 6.619, 19.355], [9.578, 8.523, 13.492], [1.75, 6.245, 10.453], [2.382, 10.405, 17.646], [7.708, 7.739, 15.111], [3.796, 4.322, 13.832], [2.735, 7.779, 16.957], [2.087, 1.451, 15.44], [2.677, 9.978, 14.882], [3.083, 4.974, 15.757]]}, "run_times": ["melt and quench of 2 cells with the learned potential PET-MAD, 64 runs (166 atoms): 3,029 to 5,940 s each on 4 vCPUs (AMD EPYC, Intel Xeon).", "r²SCAN relaxation, 128 runs (166 atoms): 300 to 3,095 s each on 16 vCPUs (AMD EPYC, Intel Xeon).", "HSE06 single point, 4 runs (166 atoms): 790 to 1,558 s each on 16 vCPUs (AMD EPYC, Intel Xeon)."]}